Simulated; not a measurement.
{"formula": "Rb2Bi2US6", "space_group": "C2/m", "property": "refractive index and optical absorption", "method": {"name": "r²SCAN+rVV10 by independent particles, moved to HSE06's gap, without excitons, local fields, phonons or spin–orbit coupling", "program": "dft", "known_error": "We have no test on magnets, and in our tests on 54 other crystals with direct gaps over 1.2 eV, it missed the refractive index measured below the gap by 3% on average."}, "notes": ["Spin–orbit coupling, which is left out, splits a partly filled f shell, and may change the gap and this spectrum markedly.", "The onsets share the error of HSE06's gap. We have no test on such magnets, and in our tests on four magnetic dioxides of actinides HSE06 missed the measured gap by 0.3 eV on average.", "The remaining notes are on the crystal's structure and ground state.", "A partly filled 5f shell has several states in r²SCAN, and a calculation can end in one that is up to 0.1 eV per atom above the lowest, with another gap and another ranking of the magnetic orders.", "The ground state's moments on uranium are the spins alone, without the orbital moments that spin–orbit coupling brings. The real moments on uranium, and their order, may be quite different, or they may vanish.", "r²SCAN puts the filled 5f levels of uranium too high and the empty ones too low, so the real gap may be much wider than r²SCAN's.", "The ground state's two gaps alone don't show whether spin–orbit coupling has inverted the bands.", "With spin–orbit coupling a gap in r²SCAN+rVV10 is usually too narrow, unless the bands are inverted, so it needn't be nearer the real one than the gap without.", "r²SCAN+rVV10 can choose the wrong magnetic order, or give one to a crystal that really has none."], "caution": "Some of these results are doubtful; see the notes after them.", "structure": {"cell": {"a": 7.08, "b": 12.184, "c": 8.125, "beta": 107.36}, "sites": [["Rb", "4g", 0, 0.1708, 0], ["Bi", "4h", 0, 0.3319, 0.5], ["U", "2c", 0, 0, 0.5], ["S", "4i", 0.253, 0, 0.3068], ["S", "8j", 0.2293, 0.1618, 0.6953]], "relaxed_in": "r²SCAN+rVV10", "starting_structure": "a calculated one from the Alexandria database"}, "values": {"refractive_index_at_long_wavelengths": 2.33, "electronic_permittivity": 5.42, "refractive_index_at_589_nm": 2.44, "refractive_index_at_589_nm_by_polarisation": {"perpendicular to the ab plane": 2.24, "along b": 2.52, "along a": 2.54}, "birefringence_at_long_wavelengths": 0.243, "birefringence_at_589_nm": 0.296, "abbe_number": null, "onset_of_direct_absorption_at_1_per_μm_eV": 3.21, "onset_above_band_gap_eV": 0.52, "onset_of_direct_absorption_at_10_per_μm_eV": 4.51, "direct_absorption_at_589_nm_per_μm": 0, "efficiency_of_an_ideal_solar_cell_0.5_μm_thick_by_direct_absorption_percent": 2.7}, "ground_state": {"method": "r²SCAN+rVV10", "program": "dft", "energy_above_hull_meV_per_atom": 0, "magnetic_order": "antiferromagnetic"}, "notes_on_the_results": {"notes": ["Every transition is moved up by 1.59 eV, which makes the least direct gap 2.69 eV, as in HSE06. That is also its band gap.", "The transition across r²SCAN+rVV10's least direct gap is forbidden or nearly so: its Kane energy 2|p|²/m is under 0.01 eV. The first transition at that point whose mean Kane energy is 1 eV or more lies 2.07 eV higher.", "Direct absorption that is under 1 per μm, but can still matter in a thick piece, begins at the least direct gap of 2.69 eV.", "Some polarisation reaches 1 per μm at 3.20 eV, and at 4.10 eV all of them do, a spread of 0.90 eV. The first polarisation lies along a and the last nearly perpendicular to the ab plane, 83° apart. In between, the strongest absorption falls back to 0.69 per μm, at 3.56 eV.", "Up to 10 eV, the mean ε₂, smoothed by 0.1 eV, has peaks of 12 at 5.6 eV and 4.2 at 9.7 eV.", "The mean index rises by 0.0915 from 656 to 486 nm, for an Abbe number of 15.7, which doesn't count, since the crystal absorbs at or near those wavelengths.", "Sunlight (AM1.5G) offers 4.1 mA/cm² above the band gap of 2.69 eV, of which a film 500 nm thick on a mirror, with no reflection at its front, absorbs 1.3. With only the radiative loss of a perfect absorber with that gap, a film's efficiency would be 2.7%. That is as uncertain as the absorption near the edge.", "The shift exceeds the gap that it corrects, so the strength of the absorption near the edge is uncertain. Where that absorption is strong, the index is uncertain too, even at long wavelengths. In a magnet one shift for all transitions is crude, and those within an ion's own shell, which colour many such crystals, are missing. With Bi and uranium, spin–orbit coupling could lower the edge by anything from almost nothing to about 1.2 eV, and no value from this spectrum is corrected for that. If p, d or f levels of Bi and uranium form a band edge, spin–orbit coupling mixes them, which can brighten a weak or forbidden transition, though not one that parity forbids, and can shrink the spread between polarisations. r²SCAN+rVV10 misplaces the f levels of uranium, so the transitions from or to them are unreliable.", "The remaining notes are on the crystal's structure and ground state.", "The spins lie 7.0 Å or more apart and hardly couple, so they would be paramagnetic at all but the lowest temperatures."]}, "run_times": {"this_property": ["HSE06 single point with band energies, with its SCF unconverged (22 atoms, 12 k-points, bands at 5 k-points, spin-polarised): 1.8 min on 32 vCPUs (Intel Xeon).", "HSE06 single point with band energies, 2 runs (22 atoms, 12 k-points, bands at 5 k-points, spin-polarised): 20 to 24 min each on 32 vCPUs (Intel Xeon).", "PBEsol+U single point, with its SCF unconverged (22 atoms, 4 k-points, spin-polarised): 2.5 min on 4 vCPUs (Intel Xeon).", "PBEsol+U single point, 2 runs (22 atoms, 4 k-points, spin-polarised): 24 s to 4.5 min each on 4 vCPUs (Intel Xeon).", "PBEsol+U search for the lowest filling of the orbitals (22 atoms, 4 k-points, spin-polarised, light settings): 2.9 min on 4 vCPUs (Intel Xeon).", "r²SCAN+rVV10 single point with independent-particle optics, 2 runs (22 atoms, 72 k-points, spin-polarised): 5.6 min (1 k-point for the optics, 59 empty bands) and 50 min (141 empty bands, k·p interpolation between the k-points) on 16 vCPUs (Intel Xeon).", "Together these used 40 vCPU-hours."]}}